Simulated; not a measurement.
{"formula": "C11H12Cl4CuN2", "space_group": "C2/c", "property": "Bader charges", "method": {"name": "r²SCAN+rVV10, with Bader's analysis of the density", "program": "our DFT code", "known_error": "In our tests on over 100 crystals, our DFT code's and VASP's mean charges of an element differed by 0.01 e in the median, and by about 0.3 e at most, in perchlorates, where our DFT code's match a calculation with all the electrons."}, "notes": ["Sites are numbered by element in the order of the structure's list, and are given only where an element's atoms differ by 0.05 e or more.", "A Bader charge is not an oxidation state: in a salt it's usually smaller, and in an alloy it also counts how the atoms share the space.", "Our own script averages the atoms' charges, and gives any maximum of the density on a bond between two like atoms of a non-metal or metalloid to those atoms.", "The remaining notes are on the crystal's structure and ground state.", "r²SCAN binds monovalent Cu in halides too weakly against divalent Cu and the metal, by 0.3 to 0.5 eV for each Cu atom in our tests against measurement. So it makes the real CuCl, CuBr and CuI unstable, and halides with less Cu too stable.", "Without a U, the gap in r²SCAN+rVV10 of a compound with moments on an open d shell can be several times too narrow.", "r²SCAN+rVV10 can choose the wrong magnetic order, or give one to a crystal that really has none."], "caution": "The crystal's structure or ground state is in some doubt; see the notes after the results.", "values": {"mean_charges_e": {"N": -1.34, "H": 0.15, "Cu": 0.97, "C": 0.23, "Cl": -0.65}, "charges_of_unlike_sites_e": {"H1": 0.17, "H2": 0.11, "H3": 0.14, "H4": 0.17, "H5": 0.14, "H6": 0.15, "C1": 0.62, "C2": 0.05, "C3": 0.47, "C4": -0.01, "C5": 0.44, "C6": 0.04}, "mean_basin_volumes_Å3": {"N": 10.6, "H": 5.5, "Cu": 13.8, "C": 9.9, "Cl": 31.9}}, "structure": {"cell": {"a": 9.6, "b": 9.782, "c": 14.878, "beta": 101.48}, "sites": [["N", "8f", 0.0357, 0.0125, 0.3326], ["H", "8f", 0.0913, 0.1358, 0.7452], ["H", "8f", 0.1186, 0.2306, 0.0458], ["H", "8f", 0.1198, 0.211, 0.5572], ["H", "8f", 0.1686, 0.0931, 0.1895], ["H", "8f", 0.1969, 0.4405, 0.489], ["H", "8f", 0.2406, 0.064, 0.8597], ["Cu", "4e", 0, 0.4953, 0.25], ["C", "4e", 0, 0.9276, 0.25], ["C", "8f", 0.036, 0.1675, 0.0641], ["C", "8f", 0.0656, 0.093, 0.1442], ["C", "8f", 0.0968, 0.1562, 0.4926], ["C", "8f", 0.1673, 0.0023, 0.3856], ["C", "8f", 0.1996, 0.0726, 0.4671], ["Cl", "8f", 0.0702, 0.3571, 0.8662], ["Cl", "8f", 0.1737, 0.3405, 0.2925]], "relaxed_in": "r²SCAN+rVV10", "starting_structure": "a measured one from the Crystallography Open Database"}, "ground_state": {"method": "r²SCAN+rVV10", "program": "our DFT code", "energy_above_hull_meV_per_atom": 210, "magnetic_order": "ferromagnetic", "kind_of_order_is_decided_in_this_method": false}, "notes_on_the_results": {"notes": ["The remaining notes are on the crystal's structure and ground state.", "Its volume ends 5% smaller than in the measured structure from which it began. The calculation leaves out thermal and zero-point expansion.", "The magnetic order is undecided, since the lowest states are too close to rank with confidence."]}, "run_times": {"this_property": ["Our DFT code, r²SCAN+rVV10 single point with Bader charges (60 atoms, 72 k-points, spin-polarised): 2.6 min on 16 vCPUs (Intel Xeon)."]}}